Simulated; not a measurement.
{"formula": "CsLaMnTe3", "space_group": "Cmcm", "property": "band gap", "method": {"name": "HSE06, without phonons or spin–orbit coupling, but for the values that name the coupling", "program": "dft", "known_error": "In our tests on eight chalcogenides of divalent manganese, HSE06 missed the measured gap by 0.3 eV on average, and was about 1 eV too narrow in the one oxide."}, "notes": ["Whether the gap is direct is judged in the zone of the magnetic cell, which is twice as large as the crystal's primitive cell and folds its bands.", "That is with the moments along c, and is only an estimate, since a magnet's band edges may be other states in the two methods.", "The remaining notes are on the crystal's structure and ground state.", "r²SCAN+rVV10 can choose the wrong magnetic order, or give one to a crystal that really has none."], "caution": "The crystal's structure or ground state is in some doubt; see the notes after the results.", "values": {"band_gap_eV": 2.35, "gap_type": "indirect", "least_direct_gap_eV": 2.46, "band_gap_with_spin_orbit_eV": 2.19}, "structure": {"cell": {"a": 4.607, "b": 16.521, "c": 12.246}, "sites": [["Cs", "4c", 0, 0.2582, 0.25], ["La", "4a", 0, 0, 0], ["Mn", "4c", 0, 0.5402, 0.25], ["Te", "4c", 0, 0.943, 0.25], ["Te", "8f", 0, 0.3718, 0.5636]], "relaxed_in": "r²SCAN+rVV10", "starting_structure": "a calculated one from the Open Quantum Materials Database"}, "ground_state": {"method": "r²SCAN+rVV10", "program": "dft", "energy_above_hull_meV_per_atom": 11, "band_gap_eV": 1.83, "band_gap_with_spin_orbit_eV": 1.67, "magnetic_order": "antiferromagnetic"}, "notes_on_the_results": {"notes": ["The gap with spin–orbit coupling is HSE06's, less the 0.16 eV that the coupling takes from the gap in r²SCAN+rVV10 on this structure.", "The remaining notes are on the crystal's structure and ground state.", "The ground state's band edges weren't searched for again with spin–orbit coupling, so its gap with that may be too wide."]}, "run_times": {"this_property": ["HSE06 single point with band energies (24 atoms, 6 k-points, bands at 8 k-points, spin-polarised): 89 s on 32 vCPUs (Intel Xeon)."]}}